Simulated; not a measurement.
{"formula": "Li3Ag5F8", "space_group": "R-3m", "property": "electric field gradients and quadrupole couplings", "method": {"name": "r²SCAN", "program": "dft", "known_error": "In our tests on 74 crystals, 83 quadrupole couplings of various elements lay typically 10% from the measured ones, and within 25% four times in five, though small ones can be far off."}, "notes": ["The gradients are for atoms at rest. Vzz is the tensor's principal value of largest size. A coupling is the size of eQVzz/h, for the isotope's tabulated quadrupole moment Q (Stone, IAEA, INDC(NDS)-0833, 2021). A site's number counts its element's sites in the structure's order.", "The remaining notes are on the crystal's structure and ground state.", "r²SCAN puts Cu's and Ag's filled d levels too high, so such a compound's gap is typically 1 to 2 eV too narrow, and can close."], "structure": {"cell": {"a": 6.324, "c": 17.01}, "sites": [["Li", "9d", 0.5, 0, 0.5], ["Ag", "3a", 0, 0, 0], ["Ag", "3b", 0, 0, 0.5], ["Ag", "9e", 0.5, 0, 0], ["F", "6c", 0, 0, 0.2414], ["F", "18h", 0.1459, 0.8541, 0.1025]], "relaxed_in": "r²SCAN", "starting_structure": "a calculated one from the Alexandria database"}, "values": {"sites": {"Li": {"Vzz_1e21_V_per_m2": 0.137, "asymmetry": 0.67, "Vzz_axis": "at 83° to its shortest bond (to F)", "isotope": "7Li", "quadrupole_coupling_size_MHz": 0.133, "highest_NQR_line_MHz": 0.071}, "Ag1": {"Vzz_1e21_V_per_m2": -8.73, "asymmetry": 0.0}, "Ag2": {"Vzz_1e21_V_per_m2": 8.27, "asymmetry": 0.0}, "Ag3": {"Vzz_1e21_V_per_m2": -5.56, "asymmetry": 0.2}, "F1": {"Vzz_1e21_V_per_m2": 1.83, "asymmetry": 0.0}, "F2": {"Vzz_1e21_V_per_m2": 2.12, "asymmetry": 0.15}}}, "ground_state": {"method": "r²SCAN", "program": "dft", "energy_above_hull_meV_per_atom": 71, "magnetic_order": "none"}, "run_times": {"this_property": ["r²SCAN single point with electric field gradients (16 atoms, 6×6×6 k-mesh): 13 s on 4 vCPUs (Intel Xeon)."]}}